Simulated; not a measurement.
{"material": "amorphous SiO₂/largely crystalline HfO₂ with an oxide layer of 75% Nd and 25% Dy", "family": "dipole layers between amorphous silica and largely crystalline hafnia", "design": {"dopant": "Dy", "codopant": "Nd", "share": 75}, "added_cations_1e14_per_cm2": {"Dy": 1.81, "Nd": 5.44}, "method": "Learned potentials made this structure. NEP89 quenched the two films, and PET-MAD relaxed them, and then, with every mass set to 25 u, melted the middle of the stack at 5000 K, held it at 3200 K for 4.5 ps, cooled it to 1400 K in 9 ps and then to 100 K, and relaxed it. r²SCAN in our DFT code at 500 eV (PAW, Γ point, dipole correction) then relaxed it for up to 12 steps, towards 0.12 eV/Å. Atoms tagged 0 stayed where the potentials put them, and those tagged 2 moved as one body. The undoped stacks' and crystalline oxides' values were calculated beforehand in our DFT code, with the same PAW files. A threshold shift is the vacuum step of a blank, which is the same stack with a layer of HfO₂, less this stack's. The learned potential is poor for open 4f shells, so it melted Y in place of Dy, and only the DFT relaxation tells the two apart. There Dy is trivalent, with its 4f electrons held in the core, so their levels are left out of the gap. The learned potential is poor for open 4f shells, so it melted La in place of Nd, and only the DFT relaxation tells the two apart. There Nd is trivalent, with its 4f electrons held in the core, so their levels are left out of the gap.", "check_against_measurements": "This method missed its check: for six elements, differences between mean shifts were 0.32 V off, where 0.25 was allowed and predicting no change gives 0.44. That supports a large change's direction, and not its size. The other quantities are unchecked. Measured with Dy alone, in other stacks: about −0.25 V from a 1 nm cap, of which an unknown share reached the interface (Van Elshocht et al., Journal of Vacuum Science and Technology B 27, 209, 2009). No measured shift was compared for Nd.", "limits": "There is no silicon channel, gate metal or fixed charge, and the layer was put at the interface by hand. The potentials have no explicit long-range electrostatics. PET-MAD's energies favour large dipoles more than r²SCAN's do, so it probably exaggerates differences between layers. The slab's free faces can set its gap. The melt's height is fixed by an assumed volume for each oxide, which the added thickness mostly repeats.", "note": "This is one small glass. Its step scatters from glass to glass by 0.6 to 1.2 V, depending on the layer, so only the mean of many is a prediction. A state's shares are as our DFT code divides it among the atoms, and another division would give other shares.", "caution": "Some of these results are doubtful; see the notes after them.", "zero_of_the_shifts": "The blank only adds HfO₂ to HfO₂, which should shift nothing, yet its vacuum step lies 0.26 ± 0.05 V from that of the stack with no layer, for an unknown cause. So the zero of these shifts is unsure by about that much, and those from the blank were mostly more negative than the measured ones.", "threshold_shift_of_all_cells_V": {"mean": -0.584, "standard_error": 0.072, "cells": 128, "mean_from_the_stack_with_no_layer": -0.319}, "r2SCAN": {"vacuum_step_hafnia_less_silica_eV": -0.585, "slab_gap_eV": 3.845, "highest_filled_state_shares": {"O": 0.94, "Si": 0.01, "Hf": 0.02, "Nd": 0.03, "Dy": 0.01}, "lowest_empty_state_shares": {"O": 0.51, "Si": 0.04, "Hf": 0.03, "Nd": 0.41, "Dy": 0.0}, "threshold_shift_V": -1.27, "largest_force_left_eV_per_angstrom": 0.115, "dopants": {"Dy": {"effective_coordination_number": 5.39, "oxygen_bond_angstrom": 2.267, "share_of_its_oxygens_on_Si": 0.3, "share_of_its_oxygens_on_Hf": 0.5}, "Nd": {"effective_coordination_number": 4.67, "oxygen_bond_angstrom": 2.365, "share_of_its_oxygens_on_Si": 0.5, "share_of_its_oxygens_on_Hf": 0.33}}, "Si_O_Si_bridges": 45, "oxygens_on_one_Si": 7, "O_O_bonds": 0}, "structure_from_the_learned_potentials": {"cell_angstrom": [10.5, 10.5, 29.0], "elements": "O O O O O O O O O O Si O O Si O Si O Si Si Si O O Si O Si Si O O O O O O O O O Si Si Si Si O O O O Si Si Si Si O O O O O O Si O Si Si Si O Si Si O O O Si O O O O O O O Hf O O Hf O O O Hf Hf O Hf O Hf Hf Hf Hf O Hf O O Hf O O O Hf Hf Hf O O O O O O O O O O O O Hf Hf O Hf Hf O O O Hf O O Hf O O O O O Hf O O O O O O Hf O O Hf O O O O Hf O O Nd O O Nd Nd O Nd O O O O O Nd Nd O O Dy Dy", "tags": "00000010100110011001011100111000000101111111001101010010101110101011111111121122221111221121212211222221111222121122121111112121212212212211222211111111111111111111", "positions_angstrom": [[5.554, 1.892, 6.014], [6.562, 4.452, 5.506], [10.26, 9.547, 7.451], [0.335, 1.472, 8.57], [4.855, 10.169, 7.378], [3.696, 0.195, 5.038], [10.199, 4.12, 11.524], [0.95, 10.071, 5.124], [1.156, 8.166, 11.926], [6.982, 8.707, 7.479], [5.445, 3.518, 6.308], [6.996, 6.711, 13.976], [4.644, 0.91, 11.264], [2.313, 3.588, 5.942], [0.058, 5.784, 7.717], [3.445, 7.474, 9.344], [2.279, 2.5, 11.578], [0.138, 5.9, 6.102], [1.889, 1.726, 8.174], [6.695, 5.322, 13.226], [4.656, 7.613, 8.284], [2.114, 6.91, 8.656], [0.438, 4.733, 13.114], [8.149, 4.093, 9.577], [2.177, 0.62, 5.498], [10.296, 10.442, 8.78], [3.955, 4.063, 10.66], [2.181, 0.103, 11.618], [8.285, 2.299, 11.407], [8.821, 9.131, 5.421], [3.919, 3.954, 5.85], [5.776, 3.847, 7.898], [0.394, 7.495, 5.753], [2.238, 0.575, 7.106], [6.264, 9.827, 5.238], [5.631, 10.08, 11.266], [7.304, 8.705, 5.866], [3.125, 1.265, 10.922], [0.876, 5.938, 9.102], [10.192, 6.231, 12.92], [9.004, 0.242, 9.755], [6.063, 5.534, 9.81], [3.114, 8.886, 10.064], [2.361, 4.066, 11.027], [7.601, 5.665, 5.948], [6.919, 4.729, 8.702], [8.631, 0.704, 11.288], [5.336, 9.095, 12.484], [7.612, 5.646, 7.57], [3.822, 6.586, 10.62], [9.173, 5.46, 5.502], [9.529, 0.421, 12.608], [2.057, 3.175, 7.489], [10.387, 9.056, 5.909], [0.703, 9.54, 9.736], [5.102, 0.3, 5.894], [4.863, 5.389, 10.86], [5.566, 8.991, 8.244], [1.568, 4.584, 9.709], [1.758, 9.228, 10.865], [8.678, 3.85, 11.117], [7.103, 7.134, 5.411], [5.33, 5.492, 12.372], [1.957, 2.213, 5.075], [10.182, 7.3, 11.697], [1.336, 4.87, 5.592], [5.758, 9.474, 9.762], [8.912, 8.217, 11.841], [6.525, 1.513, 18.163], [10.432, 6.634, 10.216], [2.945, 1.476, 9.352], [7.152, 0.079, 11.603], [5.027, 2.955, 18.566], [1.219, 5.331, 14.593], [8.293, 6.646, 19.998], [1.322, 7.224, 22.43], [6.711, 9.216, 18.252], [4.812, 3.958, 16.88], [8.321, 5.858, 23.906], [10.072, 4.559, 23.535], [4.824, 1.975, 22.433], [4.824, 5.856, 23.902], [10.288, 5.682, 19.873], [8.366, 9.564, 20.101], [1.148, 2.904, 18.606], [8.384, 8.047, 18.306], [6.57, 9.808, 23.532], [6.574, 4.562, 23.533], [8.518, 3.265, 16.397], [6.639, 0.183, 19.805], [6.57, 8.335, 22.14], [6.922, 3.986, 18.966], [1.321, 1.973, 22.434], [1.302, 1.693, 20.318], [1.32, 8.664, 23.955], [8.32, 0.606, 23.909], [4.766, 8.372, 18.203], [10.062, 0.164, 19.793], [10.07, 9.81, 23.533], [3.073, 3.085, 22.148], [10.072, 3.085, 22.147], [8.319, 8.665, 23.952], [4.825, 3.415, 23.959], [4.776, 9.734, 19.816], [10.123, 1.54, 18.237], [4.794, 7.041, 20.342], [4.555, 4.524, 19.762], [4.818, 0.606, 23.905], [10.072, 8.335, 22.143], [3.072, 8.336, 22.143], [3.114, 9.721, 17.846], [8.321, 7.223, 22.428], [3.057, 5.904, 19.879], [3.045, 7.082, 18.266], [4.821, 7.224, 22.428], [3.073, 4.559, 23.535], [1.556, 4.509, 19.79], [1.322, 5.854, 23.903], [3.061, 2.079, 14.718], [6.339, 5.681, 19.831], [1.387, 9.715, 19.749], [3.084, 2.03, 18.366], [1.373, 8.37, 17.991], [4.968, 8.408, 16.196], [8.323, 3.416, 23.959], [8.314, 1.651, 20.21], [10.069, 5.806, 21.947], [6.522, 4.264, 14.439], [8.322, 1.973, 22.434], [4.873, 1.712, 20.301], [1.321, 3.413, 23.962], [3.064, 0.557, 21.948], [6.004, 6.64, 18.148], [3.072, 5.808, 21.948], [10.067, 0.557, 21.949], [3.077, 0.408, 19.717], [4.821, 8.664, 23.956], [6.569, 0.558, 21.948], [8.326, 2.662, 18.281], [9.955, 9.295, 18.107], [1.319, 0.605, 23.907], [6.573, 5.808, 21.945], [6.574, 3.086, 22.145], [3.07, 9.811, 23.533], [10.311, 3.408, 13.93], [1.376, 3.947, 16.947], [1.312, 1.15, 13.734], [4.01, 5.98, 15.061], [2.615, 9.9, 14.393], [7.487, 8.975, 13.535], [4.44, 0.14, 15.455], [1.211, 7.893, 16.118], [2.525, 7.486, 14.337], [1.953, 4.874, 12.349], [1.327, 7.004, 20.362], [9.741, 4.079, 18.804], [6.742, 0.494, 14.641], [10.404, 6.756, 18.23], [7.963, 2.407, 14.334], [10.048, 5.377, 16.239], [7.778, 4.69, 12.193], [8.205, 6.977, 16.638], [3.034, 4.1, 15.538], [5.945, 6.053, 16.002]]}, "structure_after_r2SCAN": {"cell_angstrom": [10.5, 10.5, 29.0], "elements": "O O O O O O O O O O Si O O Si O Si O Si Si Si O O Si O Si Si O O O O O O O O O Si Si Si Si O O O O Si Si Si Si O O O O O O Si O Si Si Si O Si Si O O O Si O O O O O O O Hf O O Hf O O O Hf Hf O Hf O Hf Hf Hf Hf O Hf O O Hf O O O Hf Hf Hf O O O O O O O O O O O O Hf Hf O Hf Hf O O O Hf O O Hf O O O O O Hf O O O O O O Hf O O Hf O O O O Hf O O Nd O O Nd Nd O Nd O O O O O Nd Nd O O Dy Dy", "tags": "00000010100110011001011100111000000101111111001101010010101110101011111111121122221111221121212211222221111222121122121111112121212212212211222211111111111111111111", "positions_angstrom": [[5.554, 1.892, 6.014], [6.562, 4.452, 5.506], [10.26, 9.547, 7.451], [0.335, 1.472, 8.57], [4.855, 10.169, 7.378], [3.696, 0.195, 5.038], [10.221, 4.016, 11.474], [0.95, 10.071, 5.124], [1.174, 8.12, 11.892], [6.982, 8.707, 7.479], [5.445, 3.518, 6.308], [6.85, 6.64, 13.779], [4.654, 0.904, 11.251], [2.313, 3.588, 5.942], [0.058, 5.784, 7.717], [3.48, 7.441, 9.386], [2.278, 2.484, 11.568], [0.138, 5.9, 6.102], [1.889, 1.726, 8.174], [6.738, 5.21, 13.067], [4.656, 7.613, 8.284], [2.141, 6.85, 8.731], [0.432, 4.685, 13.053], [8.167, 4.02, 9.487], [2.177, 0.62, 5.498], [10.296, 10.442, 8.78], [3.859, 4.051, 10.456], [2.169, 0.095, 11.583], [8.198, 2.314, 11.404], [8.821, 9.131, 5.421], [3.919, 3.954, 5.85], [5.776, 3.847, 7.898], [0.394, 7.495, 5.753], [2.238, 0.575, 7.106], [6.264, 9.827, 5.238], [5.643, 10.076, 11.247], [7.304, 8.705, 5.866], [3.131, 1.258, 10.914], [0.85, 5.922, 9.11], [10.197, 6.18, 12.863], [9.017, 0.255, 9.776], [6.067, 5.514, 9.808], [3.132, 8.866, 10.07], [2.3, 4.027, 10.955], [7.601, 5.665, 5.948], [6.919, 4.729, 8.702], [8.621, 0.719, 11.301], [5.322, 9.04, 12.408], [7.612, 5.646, 7.57], [3.91, 6.592, 10.681], [9.173, 5.46, 5.502], [9.522, 0.528, 12.636], [2.057, 3.175, 7.489], [10.387, 9.056, 5.909], [0.711, 9.527, 9.719], [5.102, 0.3, 5.894], [4.839, 5.284, 10.813], [5.566, 8.991, 8.244], [1.461, 4.518, 9.66], [1.765, 9.204, 10.846], [8.695, 3.831, 11.038], [7.103, 7.134, 5.411], [5.301, 5.078, 12.316], [1.957, 2.213, 5.075], [10.168, 7.291, 11.69], [1.336, 4.87, 5.592], [5.79, 9.502, 9.74], [8.951, 8.264, 11.894], [6.634, 1.273, 17.96], [10.386, 6.632, 10.199], [2.945, 1.458, 9.344], [7.164, 0.051, 11.63], [5.15, 2.736, 18.33], [1.236, 5.253, 14.518], [8.432, 6.379, 19.754], [1.452, 6.969, 22.202], [6.861, 8.99, 18.032], [4.886, 3.794, 16.674], [8.452, 5.604, 23.678], [10.202, 4.304, 23.307], [4.955, 1.72, 22.205], [4.955, 5.601, 23.674], [10.424, 5.439, 19.625], [8.48, 9.314, 19.923], [1.266, 2.649, 18.399], [8.478, 7.752, 18.055], [6.7, 9.553, 23.304], [6.705, 4.308, 23.305], [8.636, 2.91, 16.209], [6.769, -0.074, 19.593], [6.701, 8.081, 21.912], [7.047, 3.75, 18.736], [1.451, 1.719, 22.206], [1.445, 1.448, 20.1], [1.451, 8.409, 23.727], [8.45, 0.351, 23.681], [4.906, 8.173, 17.987], [10.182, -0.112, 19.582], [10.2, 9.555, 23.305], [3.203, 2.83, 21.92], [10.202, 2.831, 21.919], [8.449, 8.41, 23.724], [4.956, 3.161, 23.731], [4.919, 9.49, 19.63], [10.248, 1.269, 18.038], [4.922, 6.795, 20.123], [4.683, 4.296, 19.524], [4.949, 0.351, 23.677], [10.202, 8.08, 21.915], [3.202, 8.082, 21.915], [3.322, 9.559, 17.626], [8.452, 6.969, 22.2], [3.193, 5.672, 19.655], [3.206, 6.859, 18.044], [4.951, 6.969, 22.2], [3.203, 4.304, 23.307], [1.688, 4.281, 19.53], [1.453, 5.6, 23.675], [3.133, 1.905, 14.596], [6.463, 5.441, 19.607], [1.536, 9.49, 19.498], [3.216, 1.812, 18.131], [1.475, 8.096, 17.84], [5.132, 8.218, 15.983], [8.453, 3.162, 23.731], [8.444, 1.397, 20.001], [10.2, 5.552, 21.719], [6.776, 4.151, 14.288], [8.452, 1.718, 22.206], [4.988, 1.487, 20.07], [1.452, 3.158, 23.734], [3.195, 0.303, 21.72], [6.173, 6.443, 17.946], [3.202, 5.554, 21.72], [10.198, 0.302, 21.721], [3.23, 0.193, 19.488], [4.952, 8.409, 23.728], [6.699, 0.303, 21.72], [8.435, 2.385, 18.11], [10.05, 9.01, 17.932], [1.449, 0.35, 23.679], [6.704, 5.553, 21.717], [6.705, 2.831, 21.917], [3.201, 9.556, 23.305], [10.247, 3.416, 13.898], [1.435, 3.645, 16.721], [1.364, 0.971, 13.693], [4.038, 5.821, 14.851], [2.635, 9.715, 14.202], [7.353, 8.854, 13.5], [4.397, -0.054, 15.361], [1.383, 7.89, 15.959], [2.516, 7.314, 14.171], [1.947, 4.871, 12.269], [1.453, 6.778, 20.112], [9.847, 3.825, 18.579], [6.682, 0.34, 14.584], [10.56, 6.458, 17.954], [7.974, 2.183, 14.178], [10.032, 4.928, 16.074], [7.848, 4.854, 11.959], [8.328, 6.686, 16.404], [3.089, 3.943, 15.352], [5.961, 5.895, 15.798]]}, "notes_on_the_results": {"known_limit": "Where our DFT code holds a lanthanide's 4f shell in the core, it uses pslibrary's PAW files with an added f projector. That projector was set by agreement with VASP, so a repeat in VASP isn't wholly independent. "}, "run_times": ["melt and quench of 2 cells with the learned potential PET-MAD, 64 runs (164 atoms): 2,217 to 6,336 s each on 4 vCPUs (AMD EPYC, Intel Xeon).", "r²SCAN relaxation in our DFT code, 128 runs (164 atoms): 153 to 1,060 s each on 16 vCPUs (AMD EPYC, Intel Xeon).", "HSE06 single point in our DFT code, 4 runs (164 atoms): 430 to 1,171 s each on 16 vCPUs (AMD EPYC, Intel Xeon)."]}